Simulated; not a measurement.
{"formula": "AgZnPS4", "space_group": "Pna2_1", "property": "infrared spectrum", "method": {"name": "r²SCAN, from the harmonic vibrations at Γ and the Born charges", "program": "dft", "known_error": "In our tests of r²SCAN on 200 measured infrared and Raman lines of 41 crystals, half of the frequencies were within 1.6% and nine in ten within 7%, soft ones worst, but no intensity was compared with a measurement."}, "notes": ["By symmetry, the optical modes are 21A2, seen in Raman spectra alone; and 20A1 + 20B1 + 20B2, seen in both Raman and infrared spectra.", "Only a few kinds of bond are examined in naming a mode's motion, so it may also stretch others.", "The lines are at their harmonic, transverse frequencies. Stability away from Γ wasn't calculated. Intensities are areas, averaged over directions and for a mole of the formula as it's written. A relative one has the largest as 100, and is null where symmetry forbids the line. Brackets give the direction of the field that is absorbed. Only the main shares of the kinetic energy are given.", "The remaining notes are on the crystal's structure and ground state.", "r²SCAN puts Cu's and Ag's filled d levels too high, so such a compound's gap is typically 0.6 to 1.1 eV too narrow, and can close."], "values": {"infrared_active_lines": 60, "strongest_line_cm-1": 514, "its_intensity_km_per_mol": 467, "total_intensity_km_per_mol": 2123, "highest_polar_longitudinal_frequency_cm-1": 572, "lines": [{"frequency_cm-1": 38, "symmetry": "B1 (∥ a)", "relative_intensity": 0, "raman_active": true, "kinetic_energy": "Ag 80%, S 15%"}, {"frequency_cm-1": 39, "symmetry": "A2", "relative_intensity": null, "raman_active": true, "kinetic_energy": "Ag 85%"}, {"frequency_cm-1": 39, "symmetry": "A1 (∥ c)", "relative_intensity": 0, "raman_active": true, "kinetic_energy": "Ag 83%"}, {"frequency_cm-1": 42, "symmetry": "A2", "relative_intensity": null, "raman_active": true, "kinetic_energy": "Ag 55%, S 24%"}, {"frequency_cm-1": 48, "symmetry": "B2 (∥ b)", "relative_intensity": 0, "raman_active": true, "kinetic_energy": "Ag 71%"}, {"frequency_cm-1": 55, "symmetry": "A2", "relative_intensity": null, "raman_active": true, "kinetic_energy": "Ag 84%"}, {"frequency_cm-1": 55, "symmetry": "A1 (∥ c)", "relative_intensity": 0, "raman_active": true, "kinetic_energy": "Ag 83%"}, {"frequency_cm-1": 59, "symmetry": "B2 (∥ b)", "relative_intensity": 0, "raman_active": true, "kinetic_energy": "Ag 60%, S 26%"}, {"frequency_cm-1": 62, "symmetry": "B1 (∥ a)", "relative_intensity": 0, "raman_active": true, "kinetic_energy": "Ag 83%"}, {"frequency_cm-1": 63, "symmetry": "B2 (∥ b)", "relative_intensity": 0, "raman_active": true, "kinetic_energy": "Ag 81%"}, {"frequency_cm-1": 69, "symmetry": "B1 (∥ a)", "relative_intensity": 0, "raman_active": true, "kinetic_energy": "Ag 44%, Zn 30%, S 21%"}, {"frequency_cm-1": 70, "symmetry": "A2", "relative_intensity": null, "raman_active": true, "kinetic_energy": "Zn 42%, S 38%, Ag 20%"}, {"frequency_cm-1": 74, "symmetry": "A1 (∥ c)", "relative_intensity": 0, "raman_active": true, "kinetic_energy": "Ag 35%, Zn 32%, S 31%"}, {"frequency_cm-1": 75, "symmetry": "A1 (∥ c)", "relative_intensity": 0, "raman_active": true, "kinetic_energy": "Zn 52%, S 27%, Ag 18%"}, {"frequency_cm-1": 77, "symmetry": "B2 (∥ b)", "relative_intensity": 0, "raman_active": true, "kinetic_energy": "Zn 49%, S 29%, Ag 17%"}, {"frequency_cm-1": 77, "symmetry": "B1 (∥ a)", "relative_intensity": 0, "raman_active": true, "kinetic_energy": "S 41%, Zn 33%, Ag 19%"}, {"frequency_cm-1": 87, "symmetry": "A1 (∥ c)", "relative_intensity": 0, "raman_active": true, "kinetic_energy": "Zn 65%, S 27%"}, {"frequency_cm-1": 89, "symmetry": "A2", "relative_intensity": null, "raman_active": true, "kinetic_energy": "Zn 52%, S 34%"}, {"frequency_cm-1": 95, "symmetry": "B1 (∥ a)", "relative_intensity": 0, "raman_active": true, "kinetic_energy": "Zn 68%, S 26%"}, {"frequency_cm-1": 108, "symmetry": "B2 (∥ b)", "relative_intensity": 0, "raman_active": true, "kinetic_energy": "Zn 76%, S 20%"}, {"frequency_cm-1": 113, "symmetry": "A2", "relative_intensity": null, "raman_active": true, "kinetic_energy": "Zn 46%, S 37%"}, {"frequency_cm-1": 119, "symmetry": "A1 (∥ c)", "relative_intensity": 0, "raman_active": true, "kinetic_energy": "S 63%, P 20%", "motion": "shifts PS₄ groups"}, {"frequency_cm-1": 123, "symmetry": "B1 (∥ a)", "relative_intensity": 12, "raman_active": true, "kinetic_energy": "S 46%, Zn 37%"}, {"frequency_cm-1": 129, "symmetry": "B2 (∥ b)", "relative_intensity": 1, "raman_active": true, "kinetic_energy": "S 60%, P 19%, Zn 16%", "motion": "shifts PS₄ groups"}, {"frequency_cm-1": 132, "symmetry": "A2", "relative_intensity": null, "raman_active": true, "kinetic_energy": "Zn 41%, S 41%"}, {"frequency_cm-1": 148, "symmetry": "A2", "relative_intensity": null, "raman_active": true, "kinetic_energy": "S 68%"}, {"frequency_cm-1": 151, "symmetry": "A1 (∥ c)", "relative_intensity": 10, "raman_active": true, "kinetic_energy": "S 53%, Zn 28%, P 16%"}, {"frequency_cm-1": 156, "symmetry": "B1 (∥ a)", "relative_intensity": 4, "raman_active": true, "kinetic_energy": "S 62%, Zn 18%"}, {"frequency_cm-1": 159, "symmetry": "B2 (∥ b)", "relative_intensity": 7, "raman_active": true, "kinetic_energy": "S 63%, Zn 20%"}, {"frequency_cm-1": 161, "symmetry": "A2", "relative_intensity": null, "raman_active": true, "kinetic_energy": "S 66%, P 17%, Ag 15%", "motion": "shifts PS₄ groups"}, {"frequency_cm-1": 168, "symmetry": "A1 (∥ c)", "relative_intensity": 5, "raman_active": true, "kinetic_energy": "S 72%"}, {"frequency_cm-1": 169, "symmetry": "B2 (∥ b)", "relative_intensity": 4, "raman_active": true, "kinetic_energy": "S 57%, Zn 20%, P 17%"}, {"frequency_cm-1": 169, "symmetry": "B1 (∥ a)", "relative_intensity": 0, "raman_active": true, "kinetic_energy": "S 66%, P 19%"}, {"frequency_cm-1": 170, "symmetry": "A2", "relative_intensity": null, "raman_active": true, "kinetic_energy": "S 64%, Zn 20%"}, {"frequency_cm-1": 173, "symmetry": "A1 (∥ c)", "relative_intensity": 4, "raman_active": true, "kinetic_energy": "S 66%, P 16%, Zn 15%"}, {"frequency_cm-1": 177, "symmetry": "B1 (∥ a)", "relative_intensity": 0, "raman_active": true, "kinetic_energy": "S 83%", "motion": "turns PS₄ groups"}, {"frequency_cm-1": 181, "symmetry": "B2 (∥ b)", "relative_intensity": 1, "raman_active": true, "kinetic_energy": "S 72%, Zn 16%", "motion": "turns PS₄ groups"}, {"frequency_cm-1": 215, "symmetry": "A2", "relative_intensity": null, "raman_active": true, "kinetic_energy": "S 91%", "motion": "bends PS₄ groups"}, {"frequency_cm-1": 216, "symmetry": "A1 (∥ c)", "relative_intensity": 2, "raman_active": true, "kinetic_energy": "S 91%", "motion": "bends PS₄ groups"}, {"frequency_cm-1": 222, "symmetry": "B2 (∥ b)", "relative_intensity": 0, "raman_active": true, "kinetic_energy": "S 90%", "motion": "turns PS₄ groups"}, {"frequency_cm-1": 222, "symmetry": "B2 (∥ b)", "relative_intensity": 0, "raman_active": true, "kinetic_energy": "S 86%", "motion": "bends PS₄ groups"}, {"frequency_cm-1": 225, "symmetry": "B1 (∥ a)", "relative_intensity": 2, "raman_active": true, "kinetic_energy": "S 83%", "motion": "turns PS₄ groups"}, {"frequency_cm-1": 225, "symmetry": "A1 (∥ c)", "relative_intensity": 3, "raman_active": true, "kinetic_energy": "S 85%"}, {"frequency_cm-1": 228, "symmetry": "B1 (∥ a)", "relative_intensity": 1, "raman_active": true, "kinetic_energy": "S 87%", "motion": "bends PS₄ groups"}, {"frequency_cm-1": 228, "symmetry": "A2", "relative_intensity": null, "raman_active": true, "kinetic_energy": "S 85%"}, {"frequency_cm-1": 239, "symmetry": "A1 (∥ c)", "relative_intensity": 0, "raman_active": true, "kinetic_energy": "S 64%, Zn 27%", "motion": "stretches Zn–S"}, {"frequency_cm-1": 240, "symmetry": "B2 (∥ b)", "relative_intensity": 0, "raman_active": true, "kinetic_energy": "S 78%", "motion": "bends PS₄ groups"}, {"frequency_cm-1": 245, "symmetry": "A2", "relative_intensity": null, "raman_active": true, "kinetic_energy": "S 68%, Zn 21%", "motion": "stretches Zn–S"}, {"frequency_cm-1": 247, "symmetry": "B1 (∥ a)", "relative_intensity": 11, "raman_active": true, "kinetic_energy": "S 70%, Zn 19%", "motion": "stretches Zn–S"}, {"frequency_cm-1": 273, "symmetry": "B2 (∥ b)", "relative_intensity": 8, "raman_active": true, "kinetic_energy": "S 85%", "motion": "stretches Zn–S"}, {"frequency_cm-1": 274, "symmetry": "A2", "relative_intensity": null, "raman_active": true, "kinetic_energy": "S 91%", "motion": "bends PS₄ groups"}, {"frequency_cm-1": 276, "symmetry": "B1 (∥ a)", "relative_intensity": 13, "raman_active": true, "kinetic_energy": "S 83%", "motion": "stretches Zn–S"}, {"frequency_cm-1": 281, "symmetry": "A1 (∥ c)", "relative_intensity": 2, "raman_active": true, "kinetic_energy": "S 87%", "motion": "bends PS₄ groups"}, {"frequency_cm-1": 287, "symmetry": "A1 (∥ c)", "relative_intensity": 6, "raman_active": true, "kinetic_energy": "S 91%", "motion": "bends PS₄ groups"}, {"frequency_cm-1": 290, "symmetry": "B2 (∥ b)", "relative_intensity": 3, "raman_active": true, "kinetic_energy": "S 88%", "motion": "bends PS₄ groups"}, {"frequency_cm-1": 292, "symmetry": "A2", "relative_intensity": null, "raman_active": true, "kinetic_energy": "S 89%", "motion": "bends PS₄ groups"}, {"frequency_cm-1": 293, "symmetry": "B1 (∥ a)", "relative_intensity": 2, "raman_active": true, "kinetic_energy": "S 88%", "motion": "bends PS₄ groups"}, {"frequency_cm-1": 314, "symmetry": "B1 (∥ a)", "relative_intensity": 0, "raman_active": true, "kinetic_energy": "S 85%", "motion": "bends PS₄ groups"}, {"frequency_cm-1": 314, "symmetry": "B2 (∥ b)", "relative_intensity": 5, "raman_active": true, "kinetic_energy": "S 86%", "motion": "bends PS₄ groups"}, {"frequency_cm-1": 320, "symmetry": "A2", "relative_intensity": null, "raman_active": true, "kinetic_energy": "S 81%", "motion": "bends PS₄ groups"}, {"frequency_cm-1": 320, "symmetry": "A1 (∥ c)", "relative_intensity": 2, "raman_active": true, "kinetic_energy": "S 79%, Zn 16%", "motion": "bends PS₄ groups"}, {"frequency_cm-1": 333, "symmetry": "A1 (∥ c)", "relative_intensity": 12, "raman_active": true, "kinetic_energy": "S 88%", "motion": "bends PS₄ groups"}, {"frequency_cm-1": 333, "symmetry": "B1 (∥ a)", "relative_intensity": 0, "raman_active": true, "kinetic_energy": "S 88%", "motion": "bends PS₄ groups"}, {"frequency_cm-1": 337, "symmetry": "A2", "relative_intensity": null, "raman_active": true, "kinetic_energy": "S 86%", "motion": "bends PS₄ groups"}, {"frequency_cm-1": 339, "symmetry": "B2 (∥ b)", "relative_intensity": 3, "raman_active": true, "kinetic_energy": "S 84%", "motion": "bends PS₄ groups"}, {"frequency_cm-1": 406, "symmetry": "B1 (∥ a)", "relative_intensity": 0, "raman_active": true, "kinetic_energy": "S 99%", "motion": "stretches P–S symmetrically"}, {"frequency_cm-1": 406, "symmetry": "A2", "relative_intensity": null, "raman_active": true, "kinetic_energy": "S 99%", "motion": "stretches P–S symmetrically"}, {"frequency_cm-1": 409, "symmetry": "B2 (∥ b)", "relative_intensity": 5, "raman_active": true, "kinetic_energy": "S 98%", "motion": "stretches P–S symmetrically"}, {"frequency_cm-1": 409, "symmetry": "A1 (∥ c)", "relative_intensity": 0, "raman_active": true, "kinetic_energy": "S 99%", "motion": "stretches P–S symmetrically"}, {"frequency_cm-1": 498, "symmetry": "A1 (∥ c)", "relative_intensity": 45, "raman_active": true, "kinetic_energy": "P 59%, S 41%", "motion": "stretches P–S antisymmetrically"}, {"frequency_cm-1": 506, "symmetry": "A2", "relative_intensity": null, "raman_active": true, "kinetic_energy": "P 61%, S 39%", "motion": "stretches P–S antisymmetrically"}, {"frequency_cm-1": 510, "symmetry": "A1 (∥ c)", "relative_intensity": 70, "raman_active": true, "kinetic_energy": "P 61%, S 38%", "motion": "stretches P–S antisymmetrically"}, {"frequency_cm-1": 510, "symmetry": "B1 (∥ a)", "relative_intensity": 46, "raman_active": true, "kinetic_energy": "P 63%, S 37%", "motion": "stretches P–S antisymmetrically"}, {"frequency_cm-1": 511, "symmetry": "B2 (∥ b)", "relative_intensity": 12, "raman_active": true, "kinetic_energy": "P 62%, S 38%", "motion": "stretches P–S antisymmetrically"}, {"frequency_cm-1": 514, "symmetry": "B2 (∥ b)", "relative_intensity": 100, "raman_active": true, "kinetic_energy": "P 62%, S 38%", "motion": "stretches P–S antisymmetrically"}, {"frequency_cm-1": 525, "symmetry": "A2", "relative_intensity": null, "raman_active": true, "kinetic_energy": "P 61%, S 39%", "motion": "stretches P–S antisymmetrically"}, {"frequency_cm-1": 533, "symmetry": "A1 (∥ c)", "relative_intensity": 1, "raman_active": true, "kinetic_energy": "P 64%, S 36%", "motion": "stretches P–S antisymmetrically"}, {"frequency_cm-1": 535, "symmetry": "B1 (∥ a)", "relative_intensity": 15, "raman_active": true, "kinetic_energy": "P 63%, S 36%", "motion": "stretches P–S antisymmetrically"}, {"frequency_cm-1": 540, "symmetry": "A2", "relative_intensity": null, "raman_active": true, "kinetic_energy": "P 64%, S 36%", "motion": "stretches P–S antisymmetrically"}, {"frequency_cm-1": 561, "symmetry": "B1 (∥ a)", "relative_intensity": 20, "raman_active": true, "kinetic_energy": "P 65%, S 35%", "motion": "stretches P–S antisymmetrically"}, {"frequency_cm-1": 566, "symmetry": "B2 (∥ b)", "relative_intensity": 12, "raman_active": true, "kinetic_energy": "P 63%, S 37%", "motion": "stretches P–S antisymmetrically"}]}, "structure": {"cell": {"a": 12.589, "b": 7.609, "c": 6.117}, "sites": [["Ag", "4a", 0.0731, 0.2195, 0], ["Zn", "4a", 0.1589, 0.4846, 0.4966], ["P", "4a", 0.0952, 0.7314, 0.9945], ["S", "4a", 0.0624, 0.2326, 0.4133], ["S", "4a", 0.113, 0.7482, 0.3295], ["S", "4a", 0.168, 0.9465, 0.8549], ["S", "4a", 0.1696, 0.5099, 0.881]], "relaxed_in": "r²SCAN", "starting_structure": "a measured one from the Crystallography Open Database"}, "ground_state": {"method": "r²SCAN", "program": "dft", "energy_above_hull_meV_per_atom": 0, "magnetic_order": "none"}, "notes_on_the_results": {"notes": ["The Born charges, as means over directions and each element's atoms, are 0.99 for Ag, 2.11 for Zn, 2.95 for P and −1.51 for S. A line's dipole needn't follow from the mean Born charges, since their principal values run from −2.62 to −0.66 for S."]}, "run_times": {"this_property": ["r²SCAN DFPT Γ-point phonons, permittivity and Born charges with their ground state (28 atoms, 36 k-points, further k-points of its own for the field's response): 5.1 min on 16 vCPUs (AMD EPYC)."]}}